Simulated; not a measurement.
{"formula": "YCo2Sn2", "space_group": "P2_1/m", "property": "core-level shift in X-ray photoemission", "of": {"line": "Sn 3d", "reference": "white tin, in space group 141"}, "method": {"name": "r²SCAN without spin–orbit coupling, with a core electron lifted to the Fermi level on one atom in a supercell of 40 atoms, and the valence electrons relaxed (ΔSCF). Our own script subtracts the reference crystal's result", "program": "VASP 6.6.1", "known_error": "Our only tests on magnets were ten lines of Fe, Co, Ni, NiO, Co₃Sn₂S₂, CuBi₂O₄ and VN (to which r²SCAN gives moments), of which divalent Cu's lay 1.5 eV below the measured one, and the others from 0.7 below to 0.4 above, while in ionic oxides without moments most lines were about 1 eV too high."}, "notes": ["The sites of Sn are numbered as the structure lists them, and a value without a site is the mean over its atoms.", "A positive shift is a higher binding energy than the reference's. The initial-state part is from the level's depth in the ground state, and the screening part is positive where the hole is screened less well than in the reference. Satellites, vibrations and surfaces are left out.", "The level's depth is from the crystal's own cell, and the screening part from two runs of the supercell with the same settings, with the hole and without. There the hole's atom is a species of its own, and the others may have softer PAW files.", "The reference was calculated at its measured structure.", "The remaining notes are on the crystal's structure and ground state.", "r²SCAN puts the magnetic metals Cr, Fe and Co too low in energy beside many of their compounds, so one that has been made can seem unstable, most of all where that element is among its competing phases.", "r²SCAN can give a metal moments that are too large, or that the real one lacks, and can choose the wrong order."], "values": {"binding_energy_from_the_fermi_level_eV": 484.52, "binding_energy_shift_eV": -0.38, "initial_state_part_eV": -0.53, "screening_part_eV": 0.14, "binding_energy_from_the_fermi_level_by_site_eV": {"Sn1": 484.37, "Sn2": 484.66}, "binding_energy_shift_by_site_eV": {"Sn1": -0.53, "Sn2": -0.24}, "initial_state_part_by_site_eV": {"Sn1": -0.69, "Sn2": -0.37}, "screening_part_by_site_eV": {"Sn1": 0.16, "Sn2": 0.13}, "counted_from": "the Fermi level", "reference_counted_from": "the Fermi level"}, "structure": {"cell": {"a": 4.4, "b": 4.391, "c": 10.025, "beta": 92.55}, "sites": [["Y", "2e", 0.2424, 0.25, 0.2649], ["Co", "2e", 0.2279, 0.25, 0.8732], ["Co", "2e", 0.7269, 0.25, 0.4999], ["Sn", "2e", 0.2441, 0.25, 0.6285], ["Sn", "2e", 0.744, 0.25, 0.0001]], "relaxed_in": "r²SCAN", "starting_structure": "a guess, made by putting other elements into a known structure and scaling its cell"}, "ground_state": {"method": "r²SCAN", "program": "our DFT code", "energy_above_hull_meV_per_atom": 179, "magnetic_order": "antiferromagnetic"}, "notes_on_the_results": {"notes": ["The spins were started in the crystal's antiferromagnetic order. The reference, white tin, is calculated with no moments allowed, so any shift includes what the moments themselves do. With the hole, the moments of other atoms changed markedly, which they may have no time to do in photoemission, so the energy may be too low.", "The remaining notes are on the crystal's structure and ground state.", "The crystal's relaxation began in space group P4/nmm with 10 atoms in the primitive cell, and didn't keep that symmetry."]}, "run_times": {"this_property": ["VASP, r²SCAN ground state with its core levels, 2 runs: 51 s (2 atoms, 4,320 k-points) and 2.2 h (20 atoms, 240 k-points, spin-polarised) on 16 vCPUs (AMD EPYC).", "VASP, r²SCAN ΔSCF core-level binding energy from a ground state and a core-hole run, 3 runs: from 2.8 min (32 atoms, 3×3×3 k-mesh) to 32 min (40 atoms, 36 k-points, spin-polarised) on 16 vCPUs (AMD EPYC), summing to 67 min.", "Together these used 53 vCPU-hours.", "Its runs, timed or not, include those on its reference."]}}